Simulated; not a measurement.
{"formula": "Ni4Zn", "space_group": "R-3m", "property": "orbital make-up of the electronic states", "method": {"name": "r²SCAN, with Löwdin's projections of the states", "program": "our DFT code", "known_error": "In our tests on 61 crystals, our DFT code and VASP agreed within 0.05 eV on a centre and 1 point on a share nine times in ten, but another choice of orbitals often changes a share by 10 to 60% of itself, and typically moves a centre by 0.1 eV, or by 0.3 for an early metal's d and 0.7 for a metal's p."}, "notes": ["Our DFT code projects the states on free atoms' orbitals, made orthogonal by Löwdin's method, and our own script averages over energy, so counts and shares are approximate.", "A shell's centre is the mean energy of the middle 80% of its filled states, over all its element's atoms, and its marks are the means around their 10% and 90% points. Its count includes its share of the bonds, so a formally empty shell has one too.", "In our tests against measurement (in arXiv:1505.05245 and arXiv:2007.11150), r²SCAN put the d states of Zn and Cd 1.6 to 3.2 eV too high.", "Energies are from the Fermi level, and states are counted down to −12 eV, or −17 for Zn 3d. A shell may have gaps between its marks, so its centre is a mean and needn't be a level. Weight in a distant band can pull a mark far out, and the centre too.", "Densities of states are of both spins, and are converged to about 5%, except beside narrow peaks and in dips. Those at the Fermi level are averaged over about 0.1 eV, so beside a steep edge they take in its tail.", "The rest of the states lies in shells that aren't named, such as most elements' outer s, or in no orbital, as between the atoms. Most metals' empty p shells aren't projected on, so their neighbours' counts and shares take in part of that weight.", "The remaining notes are on the crystal's structure and ground state.", "Another structure of this formula, one from Alexandria in space group I4/m, lies 56 meV per atom below the crystal.", "r²SCAN can give a metal moments that are too large, or that the real one lacks, and can choose the wrong order."], "caution": "The crystal's structure or ground state is in some doubt; see the notes after the results.", "structure": {"cell": {"a": 2.506, "c": 30.263}, "sites": [["Ni", "6c", 0, 0, 0.1993], ["Ni", "6c", 0, 0, 0.4018], ["Zn", "3a", 0, 0, 0]], "relaxed_in": "r²SCAN", "starting_structure": "a calculated one from the Alexandria database"}, "values": {"filled_shells": {"Ni 3d": {"electrons_per_atom": 8.8, "centre_eV": -2.25, "lower_mark_eV": -4.2, "upper_mark_eV": -0.8}, "Zn 3d": {"electrons_per_atom": 10.0, "centre_eV": -8.01, "lower_mark_eV": -8.8, "upper_mark_eV": -7.2}}, "states_at_the_fermi_level_per_eV_per_atom": 1.0, "mean_states_per_eV_per_atom_in_ranges_from_the_fermi_level": {"−1.5 to 0 eV": 1.56, "−0.3 to 0 eV": 0.77, "0 to 0.3 eV": 1.26, "0 to 1.5 eV": 0.57}, "shares_at_the_fermi_level_percent": {"Ni 3d": 91, "the rest": 9}, "states_at_the_fermi_level_per_eV_per_atom_of_its_element": {"Ni 3d": 1.14, "Zn 3d": 0.009}}, "ground_state": {"method": "r²SCAN", "program": "our DFT code", "energy_above_hull_meV_per_atom": 75, "magnetic_order": "antiferromagnetic", "kind_of_order_is_decided_in_this_method": false}, "notes_on_the_results": {"notes": ["Within 1.5 eV of the Fermi level the density of states, per eV and atom and averaged over about 0.1 eV, is highest (2.70) at −1.20 eV. Within 1.5 eV of the Fermi level it is lowest (0.29) at +1.45 eV.", "The remaining notes are on the crystal's structure and ground state.", "The magnetic order is undecided, since the lowest states are too close to rank with confidence."]}, "run_times": {"this_property": ["Our DFT code, r²SCAN single point with density of states (10 atoms, 16×16×16 k-mesh, 30×30×30 k-mesh for the density of states, spin-polarised): 6.1 min on 16 vCPUs (Intel Xeon)."]}}